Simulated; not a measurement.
{"formula": "Ca2FeMoO6", "space_group": "C2/m", "property": "magnetic ground state among collinear orders", "method": {"name": "r²SCAN+U (U = 2.5 eV on Fe and 2.7 eV on Mo)", "program": "dft", "known_error": "On oxides and halides with a U in our tests, it told rightly whether a magnet has a net moment or is an antiferromagnet in 158 of 184, missed measured ordered moments by 0.3 μB on average, and gave an order to 10 of 11 that really have none. Its competing phases and elements may have used any of our builds. Put on one zero, their energies agreed within 0.13 meV per atom in nine of ten, but about one magnetic run in fifty ended in another state."}, "notes": ["The moments are spins alone, and a site's is that within a sphere whose radius is about 0.4 of its atom's shortest bond.", "A label such as O1 counts that element's sites, in the structure's order.", "In our tests on oxides, the gap in r²SCAN with a U missed measured ones by 0.5 eV on average, and was about as often too wide as too narrow."], "caution": "Some of these results are doubtful; see the notes after them.", "values": {"magnetic_order": "antiferromagnetic", "kind_of_order_is_decided_in_this_method": true, "net_moment_μB_per_formula_unit": 0.0, "site_moments_μB": {"Fe": [3.49, -3.49], "O1": [0.03, -0.03], "O2": [0.03, -0.03]}, "list_of_orders": [{"order": "the ground state's order (spins opposed in half of the Fe–Fe pairs at 5.48 Å, none at 5.53 Å and all at 5.55 Å)", "energy_meV_per_magnetic_atom": -11.4}, {"order": "spins opposed in half of the Fe–Fe pairs at 5.48 Å, all at 5.53 Å and none at 5.55 Å", "energy_meV_per_magnetic_atom": -11.3}, {"order": "spins opposed in all of the Fe–Fe pairs at 5.48 Å, none at 5.53 Å and none at 5.55 Å", "energy_meV_per_magnetic_atom": -9.0}, {"order": "spins opposed in half of the Fe–Fe pairs at 5.48 Å, all at 5.53 Å and all at 5.55 Å", "energy_meV_per_magnetic_atom": -6.4}, {"order": "parallel spins", "energy_meV_per_magnetic_atom": 0}]}, "measured": ["Measured on Ca2FeMoO6 (B-site ordered monoclinic double perovskite, P21/c): saturation moment per atom 0.36 μB (ceramic, 5 K, SQUID magnetometry).", "Measured on Ca2FeMoO6 (monoclinic double perovskite, P21/c): saturation moment per atom 0.37 μB (ceramic, SQUID magnetometry)."], "structure": {"cell": {"a": 9.428, "b": 5.53, "c": 5.549, "beta": 125.66}, "sites": [["Ca", "4i", 0.2503, 0, 0.7317], ["Fe", "2a", 0, 0, 0], ["Mo", "2d", 0, 0.5, 0.5], ["O", "4i", 0.2596, 0, 0.1582], ["O", "8j", 0.056, 0.2589, 0.3207]], "relaxed_in": "r²SCAN+U (U = 2.5 eV on Fe and 2.7 eV on Mo)", "starting_structure": "a calculated one from the Alexandria database"}, "ground_state": {"method": "r²SCAN+U", "program": "dft", "energy_above_hull_meV_per_atom": 42}, "notes_on_the_results": {"notes": ["By their coarse meshes of k-points, the list's energies can be several meV off.", "Another structure of this formula, a measured one (COD 4002219) in space group P2_1/c, lies 37 meV per atom below the crystal.", "Spins are parallel out to 5.46 Å, and opposed in all of the Fe–Fe pairs at 5.49 Å and in none at 5.53 Å. The spins form alternating (001) layers, 4.5 Å apart.", "This is the lowest state found from seven collinear starts. The list's distances and energies, per Fe, are from rougher runs with fewer k-points, on the structure relaxed from parallel spins. With the two compared states relaxed and with the full k-points, this state lies 11.8 meV per Fe below parallel spins. The list leaves out the state without moments, which lies at +1516.", "The electrons with a U may settle in several states, and this is the lowest that a search found in this cell."]}}